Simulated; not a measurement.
{"material": "Ni₂Si on 4H-SiC(0001)", "family": "contacts to silicon carbide", "design": {"semiconductor": "4H-SiC", "face": "(0001)", "contact": "Ni2Si"}, "name": "Ni₂Si on 4H-SiC(0001)", "semiconductor": "4H-SiC", "semiconductor_face": "(0001)", "contact": "Ni2Si", "contact_structure": "Co₂Si type", "contact_space_group": "Pnma", "spin": "none, so any magnetic order is left out", "terminating_element": null, "segregated_element": null, "method": "Periodic cells of alternating semiconductor and contact, each with two interfaces and its own orientation of the contact, which takes the strain. The learned potential PET-MAD chose each cell's endings and arrangement. Our DFT code then relaxed all but the semiconductor's middle in r²SCAN (PAW, 480 eV). A barrier joins r²SCAN's Fermi level to the bulk's HSE06 band edges through the electrostatic potential in that middle, with spin–orbit coupling in the valence edge. It is the named face's, and the interface energy is the mean of that face's and the opposite one's. The interface energy is against the bulk semiconductor and the strained contact, whose strain energy is the learned potential's, at the chemical potentials given, and against the pure element for any added atoms. A relaxation has settled once its forces are under 0.12 eV/Å and the next step promises under 0.03 eV, or once they are under 0.35 eV/Å and two steps have gained under 0.03 eV.", "check_against_measurements": {"summary": "This method failed its comparison with measurements on such contacts. Against 8 published barriers of cleanly laid or reacted contacts on bare 6H-SiC, it was 0.39 eV off (root mean square), and 0.18 eV too high on average. Seven more, on oxygen-covered 3C-SiC, were 0.71 eV too low. Over all 15, the difference between two contacts was 0.51 eV off, which is worse than the 0.41 eV of predicting none, and had the right sign in only 12 of 23 pairs that differ by 0.2 eV or more. Most compounds, and interface energies, are unchecked. The calculated gaps are 0.11 to 0.14 eV under the measured ones in Hara's thesis (Kyoto University). So these values are this method's, and aren't known to be a real contact's.", "properties": {}}, "notes": ["with one cell, the barrier is that of the arrangement found, and another search could give a different one", "on this polar face the barrier is rough, as the potential's slope in the semiconductor's middle is followed in a straight line to the face", "every interface is clean and at 0 K; the search lets the outer 3 to 4 Å of each crystal mix, which for a reactive metal can take up most or all of the contact, as that may be only 11 Å thick", "the search is short and can miss the lowest arrangement, and the barriers have no image lowering or band bending", "the k-mesh is shifted to leave out the zone's centre, so states at a band's very edge aren't sampled; a negative barrier means that the Fermi level lies in the band, and its size is rough", "VASP supplied the band edges' small steps from the k-mesh to the true extrema, and the spin–orbit shift", "the search could add or remove outer atoms, so the element that meets the contact needn't be the one that usually ends this face"], "electron_barrier_eV": 1.53, "hole_barrier_eV": 1.61, "hse06_band_gap_eV": 3.14, "interface_energy_J_per_m2": 1.92, "values_are": "means over the cells", "cells_without_a_result": 0, "barrier_standard_error_eV": 0.27, "barrier_standard_error_is": "from the 0.27 eV by which such a contact's cells usually scatter", "chemical_potentials_against_the_elements_eV": {"Si": -0.36, "C": -0.36, "Ni": -0.62}, "cells": [{"contact_face": "(011)", "contact_strains_percent": [0.9, -6.5], "area_angstrom2": 73.7, "formula": "C72Ni65Si112", "electron_barrier_eV": 1.53, "hole_barrier_eV": 1.61, "interface_energy_J_per_m2": 1.92, "rough_electron_barrier_at_the_opposite_face_eV": 1.49, "k_mesh": [4, 4, 1], "largest_force_eV_per_angstrom": 0.097, "relaxation_settled": true, "thickest_mixed_layer_angstrom": 0.2, "contact_atoms": 97, "contact_atoms_over_3.6_angstrom_from_the_semiconductors": 67, "structure_from_the_learned_potential": {"lattice_angstrom": [[9.227, 0.0, 0.0], [-4.614, 7.991, 0.0], [0.747, 1.585, 36.12]], "species": ["Ni", "Ni", "Ni", "Ni", "Si", "Si", "Si", "Si", "Si", "Si", "Si", "Si", "Ni", "Ni", "Ni", "Ni", "Ni", "Ni", "Ni", "Ni", "Ni", "Ni", "Ni", "Si", "Si", "Ni", "Si", "Si", "Si", "Si", "Si", "Si", "C", "C", "C", "C", "C", "C", "C", "C", "C", "Si", "Si", "Si", "Si", "Si", "Si", "Si", "Si", "Si", "C", "C", "C", "C", "C", "C", "C", "C", "C", "Si", "Si", "Si", "Si", "Si", "Si", "Si", "Si", "Si", "C", "C", "C", "C", "C", "C", "C", "C", "C", "Si", "Si", "Si", "Si", "Si", "Si", "Si", "Si", "Si", "C", "C", "C", "C", "C", "C", "C", "C", "C", "Si", "Si", "Si", "Si", "Si", "Si", "Si", "Si", "Si", "C", "C", "C", "C", "C", "C", "C", "C", "C", "Si", "Si", "Si", "Si", "Si", "Si", "Si", "Si", "Si", "C", "C", "C", "C", "C", "C", "C", "C", "C", "Si", "Si", "Si", "Si", "Si", "Si", "Si", "Si", "Si", "C", "C", "C", "C", "C", "C", "C", "C", "C", "Si", "Si", "Si", "Si", "Si", "Si", "Si", "Si", "Si", "C", "C", "C", "C", "C", "C", "C", "C", "C", "Si", "Si", "Si", "Si", "Si", "Si", "Si", "Si", "Si", "Ni", "Ni", "Ni", "Ni", "Si", "Si", "Ni", "Ni", "Si", "Si", "Ni", "Si", "Si", "Si", "Si", "Ni", "Ni", "Ni", "Ni", "Ni", "Ni", "Ni", "Ni", "Ni", "Ni", "Ni", "Ni", "Ni", "Ni", "Si", "Si", "Si", "Si", "Si", "Si", "Si", "Si", "Ni", "Ni", "Ni", "Ni", "Ni", "Ni", "Ni", "Ni", "Ni", "Ni", "Ni", "Ni", "Ni", "Ni", "Ni", "Ni", "Si", "Si", "Si", "Si", "Si", "Si", "Si", "Si", "Ni", "Ni", "Ni", "Ni", "Ni", "Ni", "Ni", "Ni", "Ni", "Ni", "Ni", "Ni"], "cartesian_positions_angstrom": [[-0.462, 4.466, -13.547], [3.274, 6.031, -13.456], [1.889, 0.554, -13.476], [5.814, 2.007, -13.297], [0.376, 2.248, -13.186], [-1.848, 6.314, -13.187], [4.073, 3.901, -13.15], [1.72, 7.768, -13.079], [3.718, 1.426, -12.549], [1.422, 5.06, -12.502], [4.934, 7.165, -12.355], [7.19, 3.472, -12.161], [2.403, 3.048, -11.61], [-3.083, 5.472, -11.391], [0.076, 3.367, -11.276], [-0.547, 5.594, -11.297], [7.676, 0.827, -11.26], [-1.738, 7.666, -11.16], [4.88, 3.041, -11.118], [3.616, 5.194, -11.115], [0.949, 1.069, -11.128], [5.214, 0.687, -11.082], [1.742, 6.639, -10.994], [3.171, 1.645, -9.963], [1.527, 4.588, -9.927], [-1.85, 3.978, -9.806], [-0.073, 7.058, -9.737], [-3.362, 7.107, -9.728], [3.462, 7.121, -9.71], [6.308, 1.978, -9.647], [-0.418, 2.036, -9.639], [5.09, 4.57, -9.572], [3.087, 1.772, -8.003], [1.544, 4.454, -7.98], [-0.019, 7.086, -7.875], [-1.562, 4.408, -7.848], [-3.075, 7.104, -7.851], [3.106, 7.114, -7.841], [-0.023, 1.792, -7.834], [6.138, 1.754, -7.796], [4.65, 4.454, -7.784], [3.078, 3.552, -7.326], [1.542, 0.904, -7.294], [1.551, 6.216, -7.283], [-1.554, 6.168, -7.267], [-0.014, 3.59, -7.268], [4.595, 0.877, -7.26], [7.683, 0.884, -7.191], [6.186, 3.541, -7.17], [4.627, 6.228, -7.174], [1.541, 6.214, -5.375], [4.6, 0.883, -5.363], [3.071, 3.548, -5.4], [4.617, 6.218, -5.311], [7.69, 0.886, -5.32], [6.152, 3.542, -5.301], [-1.542, 6.211, -5.356], [1.543, 0.896, -5.383], [0.012, 3.56, -5.359], [3.073, 7.1, -4.712], [6.143, 1.77, -4.711], [4.61, 4.431, -4.72], [-3.067, 7.11, -4.723], [0.008, 1.784, -4.728], [-1.532, 4.438, -4.72], [-0.005, 7.096, -4.733], [3.071, 1.78, -4.735], [1.542, 4.438, -4.735], [3.076, 7.103, -2.836], [6.152, 1.776, -2.836], [4.614, 4.44, -2.836], [-3.076, 7.103, -2.836], [0.0, 1.776, -2.836], [-1.538, 4.44, -2.836], [0.0, 7.103, -2.836], [3.076, 1.776, -2.836], [1.538, 4.44, -2.836], [0.0, 0.0, -2.205], [7.69, 2.664, -2.205], [6.152, 5.327, -2.205], [-1.538, 7.991, -2.205], [1.538, 2.664, -2.205], [0.0, 5.327, -2.205], [1.538, 7.991, -2.205], [4.614, 2.664, -2.205], [3.076, 5.327, -2.205], [0.0, 0.0, -0.312], [7.69, 2.664, -0.312], [6.152, 5.327, -0.312], [-1.538, 7.991, -0.312], [1.538, 2.664, -0.312], [0.0, 5.327, -0.312], [1.538, 7.991, -0.312], [4.614, 2.664, -0.312], [3.076, 5.327, -0.312], [3.076, 7.103, 0.312], [6.152, 1.776, 0.312], [4.614, 4.44, 0.312], [-3.076, 7.103, 0.312], [0.0, 1.776, 0.312], [-1.538, 4.44, 0.312], [0.0, 7.103, 0.312], [3.076, 1.776, 0.312], [1.538, 4.44, 0.312], [3.076, 7.103, 2.199], [6.152, 1.776, 2.199], [4.614, 4.44, 2.199], [-3.076, 7.103, 2.199], [0.0, 1.776, 2.199], [-1.538, 4.44, 2.199], [0.0, 7.103, 2.199], [3.076, 1.776, 2.199], [1.538, 4.44, 2.199], [1.538, 6.215, 2.83], [4.614, 0.888, 2.83], [3.076, 3.552, 2.83], [4.614, 6.215, 2.83], [7.69, 0.888, 2.83], [6.152, 3.552, 2.83], [-1.538, 6.215, 2.83], [1.538, 0.888, 2.83], [0.0, 3.552, 2.83], [1.544, 6.218, 4.724], [4.615, 0.888, 4.723], [3.077, 3.555, 4.725], [4.614, 6.214, 4.728], [7.688, 0.887, 4.73], [6.153, 3.556, 4.733], [-1.537, 6.217, 4.727], [1.535, 0.888, 4.724], [0.002, 3.552, 4.732], [3.081, 7.102, 5.358], [6.149, 1.778, 5.349], [4.612, 4.441, 5.358], [-3.079, 7.103, 5.348], [-0.003, 1.773, 5.351], [-1.534, 4.444, 5.355], [0.006, 7.101, 5.342], [3.075, 1.778, 5.337], [1.542, 4.446, 5.35], [3.067, 1.776, 7.217], [0.012, 7.101, 7.226], [-3.078, 7.103, 7.238], [1.544, 4.451, 7.24], [6.142, 1.78, 7.245], [-0.008, 1.771, 7.248], [3.087, 7.101, 7.256], [4.609, 4.44, 7.257], [-1.528, 4.45, 7.257], [-1.528, 7.988, 7.836], [7.682, 2.668, 7.852], [1.535, 2.674, 7.844], [1.545, 7.985, 7.863], [4.587, 2.661, 7.867], [6.147, 5.333, 7.876], [0.021, 5.34, 7.883], [-4.607, 7.985, 7.898], [3.076, 5.33, 7.906], [-1.51, 7.975, 9.697], [1.526, 2.685, 9.718], [7.681, 2.664, 9.747], [1.557, 7.988, 9.752], [6.146, 5.327, 9.781], [4.547, 2.639, 9.785], [3.086, 5.334, 9.821], [0.046, 5.359, 9.819], [-4.59, 7.978, 9.84], [6.097, 1.765, 10.31], [-1.522, 4.488, 10.34], [0.028, 1.781, 10.364], [2.996, 1.723, 10.409], [-3.001, 7.111, 10.423], [4.625, 4.417, 10.456], [0.016, 7.156, 10.46], [3.081, 7.114, 10.491], [1.572, 4.404, 10.502], [7.482, 2.807, 11.841], [-0.219, 4.8, 12.369], [2.182, 1.045, 12.492], [5.03, 3.752, 12.654], [-2.106, 6.738, 12.669], [0.353, 2.513, 12.706], [2.759, 7.537, 12.724], [0.01, 7.532, 12.737], [3.719, 5.532, 12.837], [5.925, 1.41, 12.826], [2.191, 3.817, 12.815], [-2.082, 4.108, 13.663], [1.348, 5.902, 13.673], [-4.373, 8.004, 13.681], [3.66, 2.13, 13.692], [7.917, 1.697, 14.006], [5.627, 5.771, 14.05], [-0.885, 5.992, 14.561], [1.429, 2.037, 14.674], [5.68, 2.582, 14.819], [3.375, 6.545, 14.935], [6.098, 0.124, 14.895], [3.786, 4.157, 14.939], [-2.433, 7.778, 14.981], [-0.204, 3.735, 15.054], [1.225, 5.823, 15.94], [3.559, 1.83, 15.952], [6.704, 4.526, 15.934], [9.003, 0.535, 15.935], [7.445, 2.17, 16.202], [5.153, 6.159, 16.247], [1.916, 3.677, 16.176], [-0.381, 7.649, 16.125], [-0.568, 4.915, 17.008], [1.752, 0.91, 16.995], [4.891, 3.442, 16.961], [2.566, 7.44, 16.975], [0.217, 2.596, 17.283], [-2.087, 6.625, 17.273], [5.613, 1.228, 17.219], [3.301, 5.233, 17.254], [7.136, 3.386, 18.096], [4.818, 7.385, 18.114], [0.498, 6.862, 18.114], [2.811, 2.868, 18.128], [1.171, 4.567, 18.462], [3.499, 0.591, 18.471], [7.771, 1.107, 18.488], [5.495, 5.103, 18.485], [2.704, 6.737, 19.254], [5.023, 2.742, 19.234], [-1.133, 5.359, 19.253], [1.182, 1.349, 19.251], [-0.352, 2.994, 19.543], [-2.64, 7.025, 19.551], [3.368, 4.594, 19.542], [5.682, 0.606, 19.54], [0.886, 5.76, 20.361], [3.207, 1.779, 20.393], [6.402, 4.3, 20.458], [8.67, 0.314, 20.439], [1.623, 3.404, 20.676], [-0.664, 7.447, 20.691], [7.059, 2.101, 20.744], [4.78, 6.108, 20.705], [-0.698, 4.189, 21.402], [1.595, 0.239, 21.435], [1.899, 7.678, 21.424], [4.342, 3.721, 21.393], [2.644, 5.343, 21.871], [4.942, 1.449, 21.922], [-0.051, 1.985, 22.194], [-2.305, 5.99, 22.13]]}, "structure_relaxed_in_r2scan": {"lattice_angstrom": [[9.227, 0.0, 0.0], [-4.614, 7.991, 0.0], [0.69, 1.602, 36.134]], "species": ["Ni", "Ni", "Ni", "Ni", "Si", "Si", "Si", "Si", "Si", "Si", "Si", "Si", "Ni", "Ni", "Ni", "Ni", "Ni", "Ni", "Ni", "Ni", "Ni", "Ni", "Ni", "Si", "Si", "Ni", "Si", "Si", "Si", "Si", "Si", "Si", "C", "C", "C", "C", "C", "C", "C", "C", "C", "Si", "Si", "Si", "Si", "Si", "Si", "Si", "Si", "Si", "C", "C", "C", "C", "C", "C", "C", "C", "C", "Si", "Si", "Si", "Si", "Si", "Si", "Si", "Si", "Si", "C", "C", "C", "C", "C", "C", "C", "C", "C", "Si", "Si", "Si", "Si", "Si", "Si", "Si", "Si", "Si", "C", "C", "C", "C", "C", "C", "C", "C", "C", "Si", "Si", "Si", "Si", "Si", "Si", "Si", "Si", "Si", "C", "C", "C", "C", "C", "C", "C", "C", "C", "Si", "Si", "Si", "Si", "Si", "Si", "Si", "Si", "Si", "C", "C", "C", "C", "C", "C", "C", "C", "C", "Si", "Si", "Si", "Si", "Si", "Si", "Si", "Si", "Si", "C", "C", "C", "C", "C", "C", "C", "C", "C", "Si", "Si", "Si", "Si", "Si", "Si", "Si", "Si", "Si", "C", "C", "C", "C", "C", "C", "C", "C", "C", "Si", "Si", "Si", "Si", "Si", "Si", "Si", "Si", "Si", "Ni", "Ni", "Ni", "Ni", "Si", "Si", "Ni", "Ni", "Si", "Si", "Ni", "Si", "Si", "Si", "Si", "Ni", "Ni", "Ni", "Ni", "Ni", "Ni", "Ni", "Ni", "Ni", "Ni", "Ni", "Ni", "Ni", "Ni", "Si", "Si", "Si", "Si", "Si", "Si", "Si", "Si", "Ni", "Ni", "Ni", "Ni", "Ni", "Ni", "Ni", "Ni", "Ni", "Ni", "Ni", "Ni", "Ni", "Ni", "Ni", "Ni", "Si", "Si", "Si", "Si", "Si", "Si", "Si", "Si", "Ni", "Ni", "Ni", "Ni", "Ni", "Ni", "Ni", "Ni", "Ni", "Ni", "Ni", "Ni"], "cartesian_positions_angstrom": [[-0.409, 4.447, -13.538], [3.31, 6.016, -13.499], [1.899, 0.512, -13.497], [5.814, 1.981, -13.272], [0.456, 2.26, -13.194], [-1.832, 6.257, -13.16], [4.095, 3.9, -13.155], [1.796, 7.761, -13.056], [3.664, 1.474, -12.547], [1.46, 5.081, -12.504], [4.965, 7.118, -12.37], [7.189, 3.482, -12.164], [2.399, 3.076, -11.562], [-3.062, 5.474, -11.351], [0.058, 3.333, -11.261], [-0.51, 5.556, -11.252], [7.637, 0.875, -11.224], [-1.742, 7.638, -11.161], [4.908, 3.052, -11.124], [3.606, 5.21, -11.144], [0.965, 1.053, -11.15], [5.174, 0.692, -11.095], [1.743, 6.647, -10.965], [3.187, 1.637, -9.954], [1.465, 4.608, -9.921], [-1.858, 3.959, -9.789], [-0.071, 7.063, -9.723], [-3.376, 7.117, -9.714], [3.466, 7.113, -9.698], [6.29, 1.957, -9.643], [-0.397, 1.994, -9.634], [5.077, 4.589, -9.579], [3.089, 1.774, -8.004], [1.535, 4.453, -7.986], [-0.024, 7.094, -7.875], [-1.572, 4.409, -7.843], [-3.08, 7.114, -7.846], [3.102, 7.121, -7.837], [-0.023, 1.794, -7.833], [6.139, 1.757, -7.795], [4.647, 4.466, -7.794], [3.074, 3.558, -7.336], [1.545, 0.906, -7.29], [1.546, 6.217, -7.288], [-1.559, 6.175, -7.269], [-0.019, 3.588, -7.268], [4.594, 0.881, -7.257], [7.681, 0.887, -7.185], [6.177, 3.546, -7.174], [4.624, 6.236, -7.169], [1.538, 6.213, -5.375], [4.597, 0.883, -5.358], [3.069, 3.548, -5.4], [4.614, 6.219, -5.306], [7.689, 0.887, -5.315], [6.147, 3.54, -5.3], [-1.543, 6.211, -5.356], [1.542, 0.897, -5.377], [0.008, 3.561, -5.356], [3.069, 7.101, -4.714], [6.14, 1.769, -4.712], [4.607, 4.432, -4.722], [-3.068, 7.11, -4.725], [0.007, 1.785, -4.728], [-1.536, 4.44, -4.722], [-0.007, 7.096, -4.735], [3.069, 1.781, -4.735], [1.54, 4.439, -4.738], [3.076, 7.103, -2.836], [6.152, 1.776, -2.836], [4.614, 4.44, -2.836], [-3.076, 7.103, -2.836], [0.0, 1.776, -2.836], [-1.538, 4.44, -2.836], [0.0, 7.103, -2.836], [3.076, 1.776, -2.836], [1.538, 4.44, -2.836], [0.0, 0.0, -2.205], [7.69, 2.664, -2.205], [6.152, 5.327, -2.205], [-1.538, 7.991, -2.205], [1.538, 2.664, -2.205], [0.0, 5.327, -2.205], [1.538, 7.991, -2.205], [4.614, 2.664, -2.205], [3.076, 5.327, -2.205], [0.0, 0.0, -0.312], [7.69, 2.664, -0.312], [6.152, 5.327, -0.312], [-1.538, 7.991, -0.312], [1.538, 2.664, -0.312], [0.0, 5.327, -0.312], [1.538, 7.991, -0.312], [4.614, 2.664, -0.312], [3.076, 5.327, -0.312], [3.076, 7.103, 0.312], [6.152, 1.776, 0.312], [4.614, 4.44, 0.312], [-3.076, 7.103, 0.312], [0.0, 1.776, 0.312], [-1.538, 4.44, 0.312], [0.0, 7.103, 0.312], [3.076, 1.776, 0.312], [1.538, 4.44, 0.312], [3.076, 7.103, 2.199], [6.152, 1.776, 2.199], [4.614, 4.44, 2.199], [-3.076, 7.103, 2.199], [0.0, 1.776, 2.199], [-1.538, 4.44, 2.199], [0.0, 7.103, 2.199], [3.076, 1.776, 2.199], [1.538, 4.44, 2.199], [1.538, 6.215, 2.83], [4.614, 0.888, 2.83], [3.076, 3.552, 2.83], [4.614, 6.215, 2.83], [7.69, 0.888, 2.83], [6.152, 3.552, 2.83], [-1.538, 6.215, 2.83], [1.538, 0.888, 2.83], [0.0, 3.552, 2.83], [1.546, 6.214, 4.719], [4.615, 0.884, 4.719], [3.078, 3.548, 4.721], [4.615, 6.208, 4.723], [7.688, 0.882, 4.726], [6.154, 3.55, 4.729], [-1.536, 6.212, 4.723], [1.537, 0.881, 4.721], [0.004, 3.548, 4.727], [3.084, 7.097, 5.355], [6.149, 1.773, 5.349], [4.612, 4.434, 5.357], [-3.078, 7.096, 5.348], [-0.002, 1.767, 5.349], [-1.532, 4.438, 5.353], [0.007, 7.097, 5.338], [3.075, 1.771, 5.339], [1.544, 4.441, 5.347], [3.067, 1.763, 7.214], [0.013, 7.092, 7.215], [-3.076, 7.089, 7.233], [1.549, 4.44, 7.23], [6.145, 1.771, 7.239], [-0.004, 1.761, 7.24], [3.092, 7.092, 7.246], [4.61, 4.424, 7.252], [-1.527, 4.434, 7.249], [-1.527, 7.974, 7.837], [7.686, 2.653, 7.859], [1.538, 2.665, 7.847], [1.55, 7.975, 7.855], [4.587, 2.642, 7.875], [6.15, 5.314, 7.871], [0.024, 5.328, 7.869], [-4.601, 7.976, 7.897], [3.079, 5.32, 7.903], [-1.512, 7.955, 9.696], [1.538, 2.667, 9.71], [7.695, 2.64, 9.75], [1.568, 7.969, 9.734], [6.153, 5.298, 9.764], [4.556, 2.612, 9.787], [3.097, 5.317, 9.812], [0.057, 5.347, 9.788], [-4.571, 7.961, 9.832], [6.102, 1.733, 10.328], [-1.506, 4.472, 10.339], [0.054, 1.762, 10.382], [3.002, 1.702, 10.428], [-2.992, 7.066, 10.409], [4.634, 4.39, 10.459], [0.023, 7.141, 10.44], [3.092, 7.103, 10.479], [1.576, 4.389, 10.478], [7.471, 2.806, 11.842], [-0.222, 4.78, 12.385], [2.221, 1.122, 12.526], [5.012, 3.805, 12.67], [-2.139, 6.826, 12.67], [0.358, 2.506, 12.698], [2.799, 7.571, 12.711], [0.016, 7.553, 12.694], [3.733, 5.568, 12.859], [5.911, 1.422, 12.824], [2.189, 3.865, 12.79], [-2.087, 4.135, 13.642], [1.349, 5.934, 13.658], [-4.357, 8.043, 13.692], [3.667, 2.21, 13.717], [7.916, 1.701, 14.029], [5.637, 5.803, 14.074], [-0.869, 6.022, 14.53], [1.449, 2.081, 14.696], [5.694, 2.592, 14.816], [3.382, 6.569, 14.938], [6.081, 0.132, 14.884], [3.795, 4.189, 14.992], [-2.438, 7.787, 15.006], [-0.24, 3.73, 15.076], [1.218, 5.852, 15.93], [3.563, 1.853, 15.963], [6.716, 4.545, 15.919], [9.028, 0.544, 15.942], [7.455, 2.153, 16.214], [5.147, 6.144, 16.266], [1.892, 3.719, 16.195], [-0.398, 7.67, 16.123], [-0.572, 4.952, 17.009], [1.752, 0.954, 16.997], [4.91, 3.443, 16.97], [2.576, 7.448, 16.975], [0.202, 2.616, 17.306], [-2.109, 6.645, 17.296], [5.608, 1.226, 17.219], [3.281, 5.251, 17.273], [7.143, 3.41, 18.083], [4.823, 7.404, 18.124], [0.496, 6.876, 18.105], [2.823, 2.889, 18.125], [1.149, 4.569, 18.506], [3.483, 0.595, 18.503], [7.745, 1.118, 18.514], [5.476, 5.104, 18.505], [2.688, 6.756, 19.254], [5.024, 2.744, 19.221], [-1.132, 5.356, 19.258], [1.19, 1.356, 19.246], [-0.359, 2.972, 19.568], [-2.626, 7.006, 19.565], [3.34, 4.622, 19.553], [5.653, 0.625, 19.546], [0.861, 5.784, 20.388], [3.205, 1.798, 20.415], [6.395, 4.284, 20.472], [8.664, 0.322, 20.448], [1.61, 3.415, 20.688], [-0.675, 7.472, 20.721], [7.037, 2.1, 20.784], [4.774, 6.121, 20.701], [-0.716, 4.185, 21.423], [1.588, 0.227, 21.427], [1.874, 7.691, 21.423], [4.335, 3.711, 21.375], [2.636, 5.355, 21.877], [4.914, 1.434, 22.046], [-0.045, 1.991, 22.202], [-2.338, 5.968, 22.113]]}}], "notes_on_the_results": {"notes": ["the chemical potentials given are in the middle of the range that the two crystals allow; the search could add or remove atoms at those, as if from a reservoir, and the interface energy includes what that gained; had the two crystals been their only source, with pure elements left over, the same cells would give about 2.2 J/m², or less if those elements reacted in turn"]}, "run_times": ["structure search with the learned potential PET-MAD (249 atoms): 1,090 s on 16 vCPUs (AMD EPYC).", "r²SCAN relaxation in our DFT code (249 atoms): 185 s on 16 vCPUs (Intel Xeon).", "r²SCAN single point in our DFT code (249 atoms): 2,409 s on 16 vCPUs (AMD EPYC)."]}